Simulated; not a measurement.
{"title": "Selective deposition: HfCl₄ [hafnium tetrachloride] on a layer of the inhibitor Hacac [acetylacetone (enol)] on bare Pt(111)", "layer": {"each_molecule_binds_by": "Hacac → C₅H₇O₂* + ½ H₂", "molecules_in_the_full_cell": 4, "molecules_per_nm2": 2.4, "note": "The layer is taken as given here, whether or not it would form and last at a process's temperature."}, "notation": "A star marks what is bound to the surface, and an inhibitor's group is written as its formula in square brackets.", "series": [{"series": "Selective deposition: HfCl₄ [hafnium tetrachloride] on a layer of Hacac [acetylacetone (enol)] on each surface", "what_changes": "the surface"}, {"series": "Selective deposition: each precursor on a layer of Hacac [acetylacetone (enol)] on bare Pt(111)", "what_changes": "the precursor"}, {"series": "Selective deposition: HfCl₄ [hafnium tetrachloride] on a layer of each inhibitor on bare Pt(111)", "what_changes": "the inhibitor"}], "method": {"slab": "The slab was cut from the bulk crystal, with 4 atomic layers. The lowest 2 are held at the bulk's places. Its pattern was then repeated in a wider cell. Learned potentials proposed the layer's packing. For this record DFT relaxed all but the 50 held atoms of the slab's 156 (Pt₁₀₀C₂₀H₂₈O₈), in a periodic cell of 13.88 by 13.88 Å at 120° (1.67 nm²) that is 27.5 Å high. Those atoms and that height are the full layer's.", "dft": "Plane-wave PAW DFT, with a cutoff of 570 eV (around which the plane waves fade out), a 2×2 mesh of k-points shifted from Γ by 0.5 and 0.5 of a step, Gaussian smearing of 0.2 eV and a dipole correction. Each gas is one molecule in a box, at the same cutoff. Structures were converged on r²SCAN+rVV10's own forces, to 0.05 eV/Å, or at worst 0.1, unless a doubt says otherwise, by our optimiser, in which a learned potential only chooses the next point. Each energy is then a single point with a search for lower electronic states, magnetic ones included. The values in optB88-vdW and rev-vdW-DF2 are such single points on r²SCAN+rVV10's structures, and not those methods' own minima or saddles.", "search": "The structures were proposed by the potential PET-MAD (PET-MAD-S 1.6, learned from r²SCAN without spin), with D3(BJ) added. For binding, the whole precursor was dropped on the layer from up to 32 starts, and the lowest were briefly annealed with the layer. A reaction's own start counts as bound too, unless the potential's way in to it has a hump that would hinder it. A lower start behind such a hump is noted, or listed as a reaction if it binds by over 1.8 eV. Each search's energies count from the lowest, in DFT, of a few forms of the layer alone, among them any lower one that it had itself made. These reactions were searched, unless a note says otherwise: the sort that is fastest on the clean face and up to two others, at the roomiest places that the layer leaves, and the likeliest of a few sorts of attack on the inhibitor. For each, the precursor was lowered into the layer from up to 32 starts, held with its bonds half made, and annealed. The lowest structures were climbed to saddles, or scanned along those bonds. Where the top was low, the precursor was also drawn back out by stages, to look for a higher point on its way in. DFT then converged the best path's top and its products, but didn't follow the path between them. A saddle has a negative curvature in DFT along the reacting bonds, and may have soft unstable motions besides. Where none was reached, the top is a structure that springs held, without the springs' energy, which can lie above or below the true saddle. Where the way in has a top too, the values are for the one whose free energy at 500 K is estimated to be higher, and each rate takes whichever is higher by its own method and temperature. A second learned potential also annealed some of the best structures, and its structure is used where DFT found that clearly lower. A lower pose or path, or another reaction altogether, may exist.", "warnings": "The optimiser's points go through the program's interface for dynamics, which can warn of a trajectory's energy whenever the search jumps to an unrelated structure. A real change of electronic state at a given structure shows against its single point, and is then listed as a doubt.", "states": "All of these are r²SCAN+rVV10's, unless a key names another method. An atom's number is its place in the cell, and a bonded neighbour is any atom within about 1.3 times the sum of the covalent radii, which at a saddle can be a mere contact. Energies count from the surface before the step, with any arriving gas far away. The dipole is the whole cell's, and is positive where its positive end is on top. The room above a site is the mean distance to the inhibitors' nearest heavy atom from points 1.5, 3 and 4.5 Å above it, each counted up to 6 Å. Positions are those of the precursor and the atoms that hold it, with the vacuum along +z.", "rates": "Rates are by transition-state theory, from each named method's energies on r²SCAN+rVV10's structures, with a value for each temperature. The spread is the range of the methods' logarithms. rev-vdW-DF2 and optB88-vdW are close kin, so their agreement shows little. Gases are ideal, with their translation, rigid rotation, symmetry number and spin. Vibrations from the clean face are r²SCAN+rVV10's harmonic ones for the same sort of state without the inhibitor, so they leave out any entropy that crowding takes. Estimated vibrations come from a rule of ours, which turns a gas's rigid motions into soft vibrations and is fitted to calculated ones, so their prefactors are only typical ones. On 919 calculated states, most of them outside that fit, it misses the free energy's thermal part by 12% on average (about 13-fold in a rate at 280 °C), and by far more with bulky ligands, so it's shifted to match a like calculated state where there is one. Every site is taken to cover 0.2 nm², to match the calculated one, to ignore its neighbours and to trap each molecule that strikes it while it's empty. Desorption follows from that by detailed balance. “At once” marks a constant over kT/h, about 10¹³ s⁻¹, where this theory fails and no spread is given. A reaction's rate is how fast an unreacted site is converted for good, if that were its only reaction. A product can fall back until its by-product leaves, or until a further step uses it up, which is assumed to take a second. Only the time that a site spends unreacted is counted, so a rate can exceed that step's. The rate includes the wait for a molecule, so it can't exceed the collisions, and methods that all reach that limit may still differ on the barrier. Tunnelling, other conformers and a weakly bound molecule's free gliding are left out, so the spread isn't the whole error. These are single steps on an ideal face, and not rates of growth."}, "known_errors": ["This method's transition states missed our check against measurements: r²SCAN+rVV10 put 18 of 19, mostly of small molecules on silicon and metals, lower against the gas than experiments do, and was off by 0.38 eV on average (76% of their mean size, or 3.7 decades in a rate at 250 °C), and rev-vdW-DF2 by 0.30 eV (59%). A second check judged r²SCAN+rVV10's mean errors by pass marks that we fixed beforehand. Its measurements are mostly of small molecules, and its desorptions mostly of weakly bound ones, near 200 K. The 55 free-energy barriers to desorption from metals were 22% off, mostly too high, which passes, but is no better than guessing one value for all (rev-vdW-DF2 was 30% off, mostly too low, and misses). Without Au and Ag r²SCAN+rVV10's error is 32%, which would miss. The 31 on bare oxides and graphite were 18% off, which passes (rev-vdW-DF2 was 29% off, and misses). The 20 prefactors of desorption were 1.5 decades off, mostly too high, which only just passes, but is no better than guessing one value for all. The 16 free-energy barriers to a first reaction on metals were 26% off, mostly too low, which misses (rev-vdW-DF2 was 26% off, mostly too low, and misses). The 14 free-energy barriers to a layer's decomposition on metals were 51% off, mostly too high, which misses, and is no better than guessing one value for all (rev-vdW-DF2 was 50% off, and misses). The worst was four times too high, in a perfect layer that left its fragments no free site, and 3 more layers gave no value. The 10 chances that a precursor reacts at a collision were 4.2 decades off, too high in 8, which misses, and is no better than guessing one value for all (rev-vdW-DF2 was 4.0 decades off, too high in 8, and misses). About half of those references are our estimates from the dose that saturates a face, whereas the calculation is for its best site. The 12 chances that H₂ or CH₄ reacts at a collision with a metal were 1.6 decades off, too high in 12, which passes (rev-vdW-DF2 was 1.0 decades off, too high in 10, and passes). The 43 full layers' densities were 27% off, which misses. On metals the outcome was right for 42 of 43 molecules that react on heating, and 18 of 27 that leave whole, which misses. Another 5 of its slowest cases hadn't ended. No rate was checked for a precursor of Mo, Ru or Hf, on a native oxide, or for any precursor on a layer.", "The layer is one packing in a small periodic cell, on an ideal slab, and a missing molecule repeats in every cell. A real layer has a range of gaps, and boundaries and dirt, and can spread aside to make room. A co-reactant can also change it, as by hydrolysing a silane's remaining ligands. So these numbers don't say whether a real film grows. No barrier in a layer has been checked against a measurement.", "Forty cases on layers were searched again, from another seed and with twice the effort. In r²SCAN+rVV10, 76 bound states moved by 0.06 eV on average (5% of the binding), and three were lower by 0.2 to 0.9 eV. 126 reactions' tops moved by 0.15 eV (13% of their mean distance from the gas's level): 12 were lower by 0.2 to 1.3 eV, and 14 higher by 0.2 to 1.0. So the fastest rate at 250 °C moved over a hundredfold on 17 of 75 faces. Both searches share their potentials and their rules for sites, and can miss the same path.", "Outside the rates, energies are electronic ones, extrapolated to no smearing, with no zero-point, thermal or entropy terms and no spin–orbit coupling. They hold for this slab and coverage, and the slab's size wasn't varied for this case.", "These are calculated steps on ideal slabs, and no forecast of whether or where a film grows, even where the methods agree. A rule that we built on such steps called 22 of 50 published cases of selective deposition rightly (44%), where always saying “no selectivity” gets 25."], "on_the_full_layer": {"the_layer_alone": {"room_above_the_roomiest_site_Å": 2.9, "work_function_eV": 4.16, "dipole_e_Å": 1.54}, "binding": {"value": {"quantity": "adsorption energy of the whole precursor, which is negative where it binds", "eV": {"r²SCAN+rVV10": -1.2, "optB88-vdW": -1.0, "rev-vdW-DF2": -0.82}, "agreement": "The slab's 3 methods with dispersion agree on the sign, and span 0.38 eV, or 32% of r²SCAN+rVV10's value."}, "held_by": "bonding of its Hf to an inhibitor's O and bonding of its Cl to the face's Pt", "shortest_distances_Å": {"its Cl to the face's Pt": 2.65, "its Hf to an inhibitor's O": 2.12}, "height_of_its_Hf_above_the_undisturbed_layer's_highest_heavy_atom_Å": 0.9, "bader_charge_of_the_bound_molecule_e": -0.02}, "reactions": [{"sort": "scission of its Hf–Cl bond", "equation": "HfCl₄ → HfCl₃* + Cl*", "outcome": "DFT converged a saddle, which in the learned potential leads from the whole precursor to the products. On the way in between the inhibitors, the potential found no hump that lay above both its own top of the reaction and a level 1.1 eV under the gas.", "values": [{"quantity": "energy of the saddle, from the layer and the gas apart", "eV": {"r²SCAN+rVV10": -0.28, "optB88-vdW": -0.28, "rev-vdW-DF2": -0.04}, "agreement": "The slab's 3 methods with dispersion agree on the sign, and span 0.24 eV, or 86% of r²SCAN+rVV10's value."}, {"quantity": "barrier, from the bound precursor to the saddle", "eV": {"r²SCAN+rVV10": 0.92, "optB88-vdW": 0.72, "rev-vdW-DF2": 0.78}, "agreement": "The slab's 3 methods with dispersion span 0.20 eV, or 22% of r²SCAN+rVV10's value."}, {"quantity": "that top less the same reaction's on the clean face, each from its own reactants apart, in its own cell and at its own best site, which needn't be the same one", "eV": {"r²SCAN+rVV10": 1.41, "optB88-vdW": 0.95, "rev-vdW-DF2": 1.16}, "agreement": "The slab's 3 methods with dispersion agree on the sign, and span 0.46 eV, or 33% of r²SCAN+rVV10's value."}, {"quantity": "reaction energy with all the products on the surface, from the layer and the gas apart", "eV": {"r²SCAN+rVV10": -0.61, "optB88-vdW": -0.44, "rev-vdW-DF2": -0.27}, "agreement": "The slab's 3 methods with dispersion agree on the sign, and span 0.34 eV, or 56% of r²SCAN+rVV10's value."}], "states": [{"state": "the reaction's top", "energy_eV": -0.28, "lengths_Å": {"Hf157–Cl158": 3.52, "Cl158–Pt93": 2.41}, "height_of_its_Hf_above_the_undisturbed_layer's_highest_heavy_atom_Å": 1.0, "bonded_neighbours_Å": {"Pt93": "Cl158 2.41, 9 Pt at 2.77 to 2.84", "Hf157": "O121 1.95, O117 2.29, Cl161 2.34, Cl160 2.34, Cl159 2.35", "Cl158": "Pt93 2.41"}, "bader_charges_e": {"Pt93": 0.09, "Hf157": 2.51, "Cl158": -0.53}, "work_function_eV": 4.55, "dipole_e_Å": 1.18}, {"state": "the products on the surface", "energy_eV": -0.61, "lengths_Å": {"Hf157–Cl158": 4.57, "Cl158–Pt93": 2.45}, "height_of_its_Hf_above_the_undisturbed_layer's_highest_heavy_atom_Å": 0.9, "bonded_neighbours_Å": {"Pt93": "Cl158 2.45, 9 Pt at 2.69 to 2.89", "Hf157": "O121 1.95, O117 2.18, Cl159 2.32, Cl160 2.36, Cl161 2.40", "Cl158": "Pt93 2.45, Pt88 2.50"}, "bader_charges_e": {"Pt93": 0.06, "Hf157": 2.52, "Cl158": -0.42}, "work_function_eV": 4.74, "dipole_e_Å": 1.01}]}, {"sort": "an attack at the inhibitor's own O–H", "equation": "[C₅H₆O₂]H* + HfCl₄ → [C₅H₆O₂]HfCl₃* + HCl", "outcome": "DFT converged a saddle, which in the learned potential leads from the whole precursor to the products. On the way in between the inhibitors, the potential found no hump that lay above both its own top of the reaction and a level 1.1 eV under the gas.", "values": [{"quantity": "energy of the saddle, from the layer and the gas apart", "eV": {"r²SCAN+rVV10": -0.41, "optB88-vdW": -0.35, "rev-vdW-DF2": -0.15}, "agreement": "The slab's 3 methods with dispersion agree on the sign, and span 0.26 eV, or 63% of r²SCAN+rVV10's value."}, {"quantity": "barrier, from the bound precursor to the saddle", "eV": {"r²SCAN+rVV10": 0.79, "optB88-vdW": 0.64, "rev-vdW-DF2": 0.67}, "agreement": "The slab's 3 methods with dispersion span 0.15 eV, or 19% of r²SCAN+rVV10's value."}, {"quantity": "reaction energy with its last product in the gas, from the layer and the gas apart", "eV": {"r²SCAN+rVV10": -0.33, "optB88-vdW": -0.28, "rev-vdW-DF2": -0.11}, "agreement": "The slab's 3 methods with dispersion agree on the sign, and span 0.22 eV, or 67% of r²SCAN+rVV10's value."}], "states": [{"state": "the reaction's top", "energy_eV": -0.41, "lengths_Å": {"H128–Cl158": 1.43, "Hf157–O117": 2.21, "O117–H128": 1.44, "Hf157–Cl158": 2.66}, "height_of_its_Hf_above_the_undisturbed_layer's_highest_heavy_atom_Å": 1.5, "bonded_neighbours_Å": {"O117": "C116 1.32, Hf157 2.21", "H128": "Cl158 1.43", "Hf157": "O121 2.12, O117 2.21, Cl161 2.34, Cl159 2.34, Cl160 2.36, Cl158 2.66", "Cl158": "H128 1.43, Hf157 2.66"}, "bader_charges_e": {"O117": -1.25, "H128": 0.47, "Hf157": 2.54, "Cl158": -0.5}, "work_function_eV": 5.08, "dipole_e_Å": 0.69}, {"state": "the surface without what leaves", "energy_eV": -0.33, "lengths_Å": {"Hf157–O117": 2.01}, "height_of_its_Hf_above_the_undisturbed_layer's_highest_heavy_atom_Å": 0.9, "bonded_neighbours_Å": {"O117": "C116 1.30, Hf157 2.01", "Hf157": "O117 2.01, O121 2.10, Cl161 2.33, Cl159 2.33, Cl160 2.37"}, "bader_charges_e": {"O117": -1.26, "Hf157": 2.54}, "work_function_eV": 4.8, "dipole_e_Å": 0.95}], "positions_Å": {"the reaction's top": "C116 1.01 10.17 15.38; O117 1.93 10.93 15.93; O121 3.09 8.67 16.67; H128 3.27 11.03 15.41; Hf157 3.02 10.46 17.80; Cl158 4.65 11.07 15.78; Cl159 4.84 9.75 19.09; Cl160 2.99 12.75 18.37; Cl161 1.09 9.71 18.87"}, "notes_on_the_results": {"doubts": ["In the learned potential its products didn't keep the equation's bonds while they lay together on the surface, so only their energy apart is given."]}}], "rates": {"celsius": [150, 250, 350], "gas_pressure_Pa": 10, "log10_collisions_with_a_site_per_second": [4.2, 4.1, 4.1], "the_whole_molecule": {"vibrations": "estimated", "entropy_of_adsorption_J_per_mol_K_at_250_C_and_1_bar": -178, "desorption": {"log10_prefactor_per_second_at_250_C": 17.2, "arrhenius_activation_energy_eV_at_250_C": {"r²SCAN+rVV10": 1.14, "rev-vdW-DF2": 0.75, "optB88-vdW": 0.93}, "log10_rate_constant_per_second": {"r²SCAN+rVV10": [3.6, 6.2, 8.0], "rev-vdW-DF2": [8.2, 9.9, 11.1], "optB88-vdW": [6.0, 8.2, 9.6], "spread": [4.6, 3.7, 3.1]}}, "log10_share_of_sites_taken_if_it_did_not_react": {"r²SCAN+rVV10": [-0.1, -2.1, -3.9], "rev-vdW-DF2": [-4.0, -5.8, -7.0], "optB88-vdW": [-1.9, -4.1, -5.5], "spread": [3.9, 3.7, 3.1]}}, "reactions": [{"equation": "HfCl₄ → HfCl₃* + Cl*", "note": "By r²SCAN+rVV10 at 150 °C its product mostly falls back, so its rate rests on the assumed further step, and would be higher if that is quicker.", "vibrations": "from the clean face and estimated", "over_its_transition_state_from_the_bound_molecule": {"log10_prefactor_per_second_at_250_C": 13.1, "log10_rate_constant_per_second": {"r²SCAN+rVV10": [1.6, 3.8, 5.3], "rev-vdW-DF2": [3.3, 5.2, 6.5], "optB88-vdW": [4.0, 5.7, 6.9], "spread": [2.4, 1.9, 1.6]}}, "log10_rate_per_site_per_second_if_it_were_the_only_reaction": {"r²SCAN+rVV10": [-6.7, -7.3, -8.1], "rev-vdW-DF2": [-10.0, -10.5, -10.7], "optB88-vdW": [-8.0, -8.8, -9.4], "spread": [3.3, 3.2, 2.6]}}, {"equation": "[C₅H₆O₂]H* + HfCl₄ → [C₅H₆O₂]HfCl₃* + HCl, where the inhibitor's group is in square brackets", "vibrations": "estimated", "over_its_transition_state_from_the_bound_molecule": {"log10_prefactor_per_second_at_250_C": 13.1, "arrhenius_activation_energy_eV_at_250_C": {"r²SCAN+rVV10": 0.78, "rev-vdW-DF2": 0.66, "optB88-vdW": 0.63}, "log10_rate_constant_per_second": {"r²SCAN+rVV10": [3.8, 5.6, 6.8], "rev-vdW-DF2": [5.3, 6.8, 7.8], "optB88-vdW": [5.6, 7.0, 8.0], "spread": [1.8, 1.4, 1.2]}}, "log10_chance_that_a_colliding_molecule_reacts_before_it_leaves": {"r²SCAN+rVV10": [-0.2, -0.7, -1.2], "rev-vdW-DF2": [-2.9, -3.1, -3.3], "optB88-vdW": [-0.6, -1.2, -1.6], "spread": [2.7, 2.4, 2.1]}, "log10_rate_per_site_per_second_if_it_were_the_only_reaction": {"r²SCAN+rVV10": [3.6, 3.4, 2.9], "rev-vdW-DF2": [1.3, 1.0, 0.8], "optB88-vdW": [3.6, 2.9, 2.4], "spread": [2.3, 2.4, 2.1]}}]}}, "on_the_layer_with_one_molecule_missing": {"the_layer_alone": {"room_above_the_roomiest_site_Å": 4.9, "work_function_eV": 4.36, "dipole_e_Å": 1.35}, "binding": {"value": {"quantity": "adsorption energy of the whole precursor, which is negative where it binds", "eV": {"r²SCAN+rVV10": -2.15, "optB88-vdW": -1.78, "rev-vdW-DF2": -1.65}, "agreement": "The slab's 3 methods with dispersion agree on the sign, and span 0.50 eV, or 23% of r²SCAN+rVV10's value."}, "held_by": "bonding of its Hf to the face's Pt and bonding of its Cl to the face's Pt", "shortest_distances_Å": {"its Cl to the face's Pt": 2.43, "its Hf to the face's Pt": 2.61}, "height_of_its_Hf_above_the_undisturbed_layer's_highest_heavy_atom_Å": -1.0, "bader_charge_of_the_bound_molecule_e": -0.02}, "reactions": [{"sort": "scission of its Hf–Cl bond", "equation": "HfCl₄ → HfCl₃* + Cl*"}], "not_searched": ["No further reaction was searched, since in the learned potential the precursor reacts freely with the face itself."], "rates": {"celsius": [150, 250, 350], "gas_pressure_Pa": 10, "log10_collisions_with_a_site_per_second": [4.2, 4.1, 4.1], "the_whole_molecule": {"vibrations": "estimated", "entropy_of_adsorption_J_per_mol_K_at_250_C_and_1_bar": -178, "desorption": {"log10_prefactor_per_second_at_250_C": 17.2, "arrhenius_activation_energy_eV_at_250_C": {"r²SCAN+rVV10": 2.09, "rev-vdW-DF2": 1.59, "optB88-vdW": 1.71}, "log10_rate_constant_per_second": {"r²SCAN+rVV10": [-7.7, -2.9, 0.3], "rev-vdW-DF2": [-1.8, 1.9, 4.3], "optB88-vdW": [-3.3, 0.7, 3.3], "spread": [5.9, 4.8, 4.0]}}, "log10_share_of_sites_taken_if_it_did_not_react": {"r²SCAN+rVV10": [0.0, 0.0, 0.0], "rev-vdW-DF2": [0.0, 0.0, -0.4], "optB88-vdW": [0.0, 0.0, -0.1], "spread": [0.0, 0.0, 0.4]}}, "reactions": [{"equation": "HfCl₄ → HfCl₃* + Cl*"}]}}, "run_times": ["annealing of the layer with the learned potential PET-MAD and D3(BJ), 2 runs (142 to 156 atoms): 558 to 563 s each on 16 vCPUs (AMD EPYC).", "search for the precursor's poses on the layer with the learned potential PET-MAD and D3(BJ), 2 runs (147 to 161 atoms): 818 to 871 s each on 16 vCPUs (AMD EPYC).", "search for the precursor's reaction in the layer with the learned potential PET-MAD and D3(BJ), 3 runs (147 to 161 atoms): 1,890 to 3,548 s each on 16 vCPUs (AMD EPYC, Intel Xeon).", "r²SCAN+rVV10 relaxation of a molecule in the DFT code, with the learned potential PET-MAD choosing the steps, 2 runs (2 to 5 atoms): 24 to 39 s each on 8 vCPUs (AMD EPYC).", "r²SCAN+rVV10 single point of a molecule in the DFT code, with a search for lower electronic states, 2 runs (2 to 5 atoms): 28 to 42 s each on 8 vCPUs (AMD EPYC).", "r²SCAN+rVV10 relaxation, with the learned potential PET-MAD choosing the steps, 12 runs (142 to 161 atoms): 114 to 1,191 s each on 16 vCPUs (AMD EPYC, Intel Xeon).", "anneals by molecular dynamics, and relaxations with a learned potential, and not DFT, 7 runs (147 to 161 atoms): 83 to 175 s each on one shared H100.", "r²SCAN+rVV10 single point, with a search for lower electronic states, 10 runs (142 to 161 atoms): 1,806 to 7,345 s each on 16 vCPUs (AMD EPYC, Intel Xeon).", "r²SCAN+rVV10 search for a saddle in the DFT code, with the learned potential PET-MAD choosing the steps, 4 runs (147 to 161 atoms): 388 to 2,926 s each on 16 vCPUs (AMD EPYC).", "rev-vdW-DF2 single point, with a search for lower electronic states, 10 runs (142 to 161 atoms): 952 to 4,220 s each on 16 vCPUs (AMD EPYC, Intel Xeon).", "optB88-vdW single point, with a search for lower electronic states, 10 runs (142 to 161 atoms): 951 to 4,623 s each on 16 vCPUs (AMD EPYC, Intel Xeon).", "rev-vdW-DF2 single point of a molecule in the DFT code, with a search for lower electronic states, 2 runs (2 to 5 atoms): 21 to 55 s each on 8 vCPUs (Intel Xeon).", "optB88-vdW single point of a molecule in the DFT code, with a search for lower electronic states, 2 runs (2 to 5 atoms): 24 to 61 s each on 8 vCPUs (AMD EPYC, Intel Xeon)."]}